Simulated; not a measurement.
{"formula": "Sr6CdZr(BO3)6", "space_group": "R-3", "property": "Bader charges", "method": {"name": "r²SCAN, with Bader's analysis of the density", "program": "our DFT code", "known_error": "In our tests on over 100 crystals, our DFT code's and VASP's mean charges of an element differed by 0.01 e in the median, and by about 0.3 e at most, in perchlorates, where our DFT code's match a calculation with all the electrons."}, "notes": ["Sites are numbered by element in the order of the structure's list, and are given only where an element's atoms differ by 0.05 e or more.", "A Bader charge is not an oxidation state: in a salt it's usually smaller, and in an alloy it also counts how the atoms share the space.", "Our own script averages the atoms' charges, and gives any maximum of the density on a bond between two like atoms of a non-metal or metalloid to those atoms.", "The remaining notes are on the crystal's structure and ground state.", "The gap in r²SCAN is typically 20 to 30% too narrow, by our tests."], "structure": {"cell": {"a": 12.232, "c": 9.343}, "sites": [["Sr", "18f", 0.0346, 0.4669, 0.3131], ["Cd", "3a", 0, 0, 0], ["Zr", "3b", 0, 0, 0.5], ["B", "18f", 0.0602, 0.1954, 0.2358], ["O", "18f", 0.0087, 0.265, 0.188], ["O", "18f", 0.0315, 0.8667, 0.1527], ["O", "18f", 0.0456, 0.1605, 0.381]], "relaxed_in": "r²SCAN", "starting_structure": "a calculated one from the Materials Cloud three-dimensional crystals database, as copied in the data set Massive Atomic Diversity"}, "values": {"mean_charges_e": {"Sr": 1.65, "Cd": 1.38, "Zr": 2.7, "B": 2.4, "O": -1.58}, "charges_of_unlike_sites_e": {"O1": -1.61, "O2": -1.57, "O3": -1.55}, "mean_basin_volumes_Å3": {"Sr": 16.6, "Cd": 14.5, "Zr": 9.7, "B": 1.5, "O": 15.0}}, "ground_state": {"method": "r²SCAN", "program": "our DFT code", "energy_above_hull_meV_per_atom": 0, "magnetic_order": "none"}, "run_times": {"this_property": ["Our DFT code, r²SCAN single point with Bader charges (32 atoms, 100 k-points): 22 s on 16 vCPUs (AMD EPYC)."]}}